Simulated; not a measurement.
{"formula": "C13H16I2N4O", "space_group": "P-1", "property": "band gap", "method": {"name": "HSE06, without phonons or spin–orbit coupling, but for the values that name the coupling", "program": "dft", "known_error": ""}, "notes": ["HSE06's band edges were sought on its k-mesh, at points where the ground state's bands lie at or near their edges, and where its own levels pointed to a narrower gap. So a place that symmetry doesn't fix is usually taken from those bands, and is only rough.", "The change that spin–orbit coupling makes to the gap is from HSE06 made self-consistent with it.", "Coordinates of k are in the reciprocal axes of the conventional cell."], "values": {"band_gap_eV": 2.75, "gap_type": "direct", "valence_top_at": "near k = (0.25, 0.2, −0.01)", "conduction_bottom_at": "near k = (0.25, 0.2, −0.01)", "least_direct_gap_eV": 2.75, "band_gap_with_spin_orbit_eV": 2.58, "least_direct_gap_with_spin_orbit_eV": 2.58}, "structure": {"cell": {"a": 7.702, "b": 10.423, "c": 10.434, "alpha": 102.4, "beta": 99.58, "gamma": 98.39}, "sites": [["C", "2i", 0.0161, 0.2168, 0.4137], ["C", "2i", 0.0565, 0.915, 0.6568], ["C", "2i", 0.0539, 0.9895, 0.3441], ["C", "2i", 0.0512, 0.7873, 0.9511], ["C", "2i", 0.0717, 0.6556, 0.9197], ["C", "2i", 0.1919, 0.885, 0.0305], ["C", "2i", 0.2287, 0.0294, 0.4163], ["C", "2i", 0.2537, 0.4844, 0.9335], ["C", "2i", 0.2556, 0.3909, 0.5552], ["C", "2i", 0.2936, 0.1604, 0.4864], ["C", "2i", 0.3374, 0.0641, 0.7896], ["C", "2i", 0.3533, 0.8494, 0.0798], ["C", "2i", 0.3662, 0.7147, 0.0476], ["H", "2i", 0.004, 0.886, 0.2915], ["H", "2i", 0.0312, 0.4254, 0.145], ["H", "2i", 0.061, 0.704, 0.5816], ["H", "2i", 0.0768, 0.1902, 0.0889], ["H", "2i", 0.1285, 0.4206, 0.8754], ["H", "2i", 0.1801, 0.9895, 0.0554], ["H", "2i", 0.1605, 0.4244, 0.6157], ["H", "2i", 0.269, 0.4507, 0.482], ["H", "2i", 0.2969, 0.8599, 0.717], ["H", "2i", 0.2974, 0.4532, 0.0252], ["H", "2i", 0.3137, 0.9553, 0.4181], ["H", "2i", 0.3561, 0.4813, 0.8726], ["H", "2i", 0.3863, 0.3979, 0.6174], ["H", "2i", 0.429, 0.1984, 0.5441], ["H", "2i", 0.4858, 0.6804, 0.0833], ["H", "2i", 0.4647, 0.0445, 0.1728], ["O", "2i", 0.2843, 0.1699, 0.8009], ["N", "2i", 0.1855, 0.2505, 0.4837], ["N", "2i", 0.2276, 0.6232, 0.9692], ["N", "2i", 0.2345, 0.9407, 0.7213], ["N", "2i", 0.4916, 0.949, 0.1573], ["I", "2i", 0.2204, 0.6575, 0.3303], ["I", "2i", 0.4549, 0.2855, 0.2301]], "relaxed_in": "r²SCAN+rVV10", "starting_structure": "a measured one from the Crystallography Open Database"}, "ground_state": {"method": "r²SCAN+rVV10", "program": "dft", "energy_above_hull_meV_per_atom": 191, "band_gap_eV": 2.07, "band_gap_with_spin_orbit_eV": 1.92, "magnetic_order": "none"}, "run_times": {"this_property": ["HSE06 single point with band energies, 2 runs (72 atoms): 37 s (6 k-points, bands at 5 k-points) and 54 s (12 k-points, bands at 9 k-points) on 32 vCPUs (Intel Xeon).", "HSE06+SOC single point with band energies (72 atoms, 6 k-points, bands at 5 k-points): 6.0 min on 32 vCPUs (Intel Xeon).", "Together these used 4.0 vCPU-hours."]}}